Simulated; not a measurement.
{"material": "amorphous SiO₂/largely crystalline HfO₂ with an oxide layer of 75% Rb and 25% Ta", "family": "dipole layers between amorphous silica and largely crystalline hafnia", "design": {"dopant": "Ta", "codopant": "Rb", "share": 75}, "added_cations_1e14_per_cm2": {"Rb": 5.44, "Ta": 1.81}, "method": "Learned potentials made this structure. NEP89 quenched the two films, and PET-MAD relaxed them, and then, with every mass set to 25 u, melted the middle of the stack at 5000 K, held it at 3200 K for 4.5 ps, cooled it to 1400 K in 9 ps and then to 100 K, and relaxed it. r²SCAN at 500 eV (PAW, Γ point, dipole correction) then relaxed it for up to 12 steps, towards 0.12 eV/Å. Atoms tagged 0 stayed where the potentials put them, and those tagged 2 moved as one body. The undoped stacks' and crystalline oxides' values were calculated beforehand in the DFT code, with the same PAW files. A threshold shift is the vacuum step of a blank, which is the same stack with a layer of HfO₂, less this stack's.", "check_against_measurements": "This method missed its check: for six elements, differences between mean shifts were 0.32 V off, where 0.25 was allowed and predicting no change gives 0.44. That supports a large change's direction, and not its size. The other quantities are unchecked. No measured shift was compared for Rb.", "limits": "There is no silicon channel, gate metal or fixed charge, and the layer was put at the interface by hand. The potentials have no explicit long-range electrostatics. PET-MAD's energies favour large dipoles more than r²SCAN's do, so it probably exaggerates differences between layers. The slab's free faces can set its gap. The melt's height is fixed by an assumed volume for each oxide, which the added thickness mostly repeats.", "note": "This is one small glass. Its step scatters from glass to glass by 0.6 to 1.2 V, depending on the layer, so only the mean of many is a prediction. A state's shares are as the DFT code divides it among the atoms, and another division would give other shares.", "zero_of_the_shifts": "The blank only adds HfO₂ to HfO₂, which should shift nothing, yet its vacuum step lies 0.26 ± 0.05 V from that of the stack with no layer, for an unknown cause. So the zero of these shifts is unsure by about that much, and those from the blank were mostly more negative than the measured ones.", "threshold_shift_of_all_cells_V": {"mean": -1.514, "standard_error": 0.102, "cells": 122, "mean_from_the_stack_with_no_layer": -1.242}, "r2SCAN": {"vacuum_step_hafnia_less_silica_eV": 0.193, "slab_gap_eV": 3.825, "highest_filled_state_shares": {"Si": 0.0, "O": 0.94, "Hf": 0.06, "Rb": 0.0, "Ta": 0.0}, "lowest_empty_state_shares": {"Si": 0.22, "O": 0.66, "Hf": 0.01, "Rb": 0.1, "Ta": 0.0}, "threshold_shift_V": -1.794, "largest_force_left_eV_per_angstrom": 0.383, "dopants": {"Rb": {"effective_coordination_number": 5.08, "oxygen_bond_angstrom": 2.915, "share_of_its_oxygens_on_Si": 0.46, "share_of_its_oxygens_on_Hf": 0.5}, "Ta": {"effective_coordination_number": 4.57, "oxygen_bond_angstrom": 1.952, "share_of_its_oxygens_on_Si": 0.0, "share_of_its_oxygens_on_Hf": 0.82}}, "Si_O_Si_bridges": 46, "oxygens_on_one_Si": 4, "O_O_bonds": 0}, "structure_from_the_learned_potentials": {"cell_angstrom": [10.5, 10.5, 29.0], "elements": "Si Si Si Si O Si O O O O O O O O Si O Si O O O O Si Si O Si O Si Si O Si O Si O O Si O O Si Si O Si O O O Si O Si O O O O O O O O Si O O O Si O O O O O O Si O O O Si O O O O Hf Hf Hf O O Hf O Hf O Hf O O Hf O O Hf Hf O O Hf Hf O O Hf Hf O O O O Hf O O Hf O Hf O O Hf O O O O O O O Hf O O O O Hf Hf O O O O O Hf Hf O O O O O O O O Hf Hf O Rb Rb O O Ta Rb O O Rb O Rb O O Rb Ta", "tags": "1011010101001010100110011001000000101001000111001101111100101101010111101222222221111221111221211111112211122121212122121112112122111222121222221111111111111111", "positions_angstrom": [[5.086, 10.316, 11.838], [0.029, 0.477, 6.047], [3.613, 2.28, 11.412], [1.304, 1.213, 9.684], [0.359, 4.674, 5.408], [9.289, 2.618, 10.772], [9.82, 3.483, 7.43], [8.902, 1.248, 11.551], [0.684, 6.24, 7.618], [6.689, 0.01, 11.554], [0.181, 1.954, 5.396], [3.672, 9.9, 7.699], [9.508, 6.515, 12.186], [10.15, 7.222, 5.419], [4.504, 4.024, 9.277], [7.643, 7.976, 5.497], [10.364, 6.083, 9.02], [6.54, 6.491, 7.295], [8.519, 3.264, 5.127], [4.548, 10.145, 10.279], [0.234, 7.48, 9.784], [5.299, 6.483, 8.307], [2.772, 0.63, 7.098], [3.042, 3.633, 12.134], [8.216, 10.328, 11.151], [7.267, 3.893, 7.349], [9.726, 9.904, 8.568], [3.302, 5.195, 11.458], [4.418, 3.445, 7.798], [9.18, 8.419, 5.923], [9.658, 9.838, 5.248], [4.358, 3.107, 6.228], [4.987, 6.878, 5.216], [2.139, 1.494, 8.326], [10.246, 5.074, 11.871], [1.559, 10.446, 6.256], [4.817, 9.201, 12.902], [0.732, 6.16, 5.988], [6.57, 6.749, 5.706], [5.081, 7.938, 9.012], [3.713, 6.039, 5.879], [9.44, 8.628, 7.542], [3.912, 6.239, 7.483], [4.716, 2.77, 10.286], [3.958, 9.141, 9.167], [2.174, 6.412, 11.484], [8.556, 4.02, 8.304], [9.779, 0.637, 7.492], [4.504, 1.305, 12.376], [8.791, 9.065, 11.978], [2.232, 6.563, 5.486], [0.203, 2.33, 10.052], [5.622, 5.245, 9.313], [9.729, 8.257, 14.248], [8.275, 3.091, 9.598], [9.874, 8.063, 12.684], [7.074, 5.351, 5.056], [8.817, 5.601, 8.627], [9.191, 3.802, 11.894], [9.993, 3.36, 5.819], [0.196, 5.048, 10.271], [2.394, 1.332, 10.881], [3.708, 4.437, 5.531], [0.547, 10.25, 9.508], [3.584, 1.677, 6.139], [0.78, 4.715, 13.028], [7.146, 3.866, 5.725], [3.197, 4.788, 9.849], [2.636, 8.479, 9.855], [8.45, 9.999, 9.572], [1.537, 7.734, 10.773], [5.812, 2.971, 5.494], [4.273, 0.107, 20.283], [0.746, 6.62, 23.891], [7.75, 6.62, 23.884], [4.25, 0.001, 22.413], [5.999, 2.665, 23.514], [7.749, 0.003, 22.415], [5.999, 4.136, 22.121], [9.501, 6.664, 21.928], [9.498, 2.665, 23.52], [2.637, 5.03, 18.127], [9.648, 7.427, 16.176], [2.502, 10.419, 18.454], [0.546, 9.452, 18.788], [6.0, 6.664, 21.928], [9.5, 4.136, 22.13], [1.631, 4.872, 14.83], [3.568, 7.808, 18.897], [4.409, 9.286, 16.681], [9.254, 1.812, 19.738], [7.75, 5.251, 22.411], [7.745, 3.813, 23.941], [7.5, 2.771, 19.67], [0.749, 5.253, 22.416], [7.613, 4.818, 17.287], [5.615, 5.281, 18.152], [4.177, 2.634, 19.725], [9.506, 6.624, 19.682], [0.604, 4.241, 18.019], [0.859, 2.608, 19.238], [6.054, 8.451, 19.144], [2.496, 1.416, 21.931], [2.498, 9.389, 22.13], [2.532, 1.496, 19.8], [0.71, 0.314, 20.341], [0.883, 3.638, 16.12], [0.747, 0.003, 22.417], [6.001, 1.413, 21.931], [6.097, 6.484, 19.706], [2.495, 6.667, 21.933], [9.373, 0.467, 18.276], [4.249, 5.252, 22.412], [6.072, 3.781, 16.284], [4.251, 6.618, 23.886], [4.295, 5.644, 20.367], [9.498, 9.387, 22.125], [4.25, 3.81, 23.939], [1.005, 7.785, 19.735], [6.0, 9.385, 22.124], [5.906, 1.632, 19.865], [7.745, 0.297, 20.291], [5.978, 0.372, 18.233], [0.748, 1.37, 23.892], [9.156, 3.62, 17.953], [7.693, 9.575, 18.423], [2.499, 2.665, 23.517], [7.798, 5.594, 20.411], [7.748, 9.062, 23.941], [0.746, 9.063, 23.942], [9.171, 8.575, 19.389], [7.802, 6.571, 18.306], [2.492, 6.349, 19.744], [2.498, 7.915, 23.518], [4.25, 9.06, 23.94], [0.749, 3.813, 23.944], [8.13, 8.854, 16.638], [7.749, 1.37, 23.89], [0.403, 8.882, 16.902], [4.248, 1.368, 23.886], [2.499, 4.138, 22.128], [9.498, 1.416, 21.934], [5.999, 7.914, 23.514], [9.498, 7.914, 23.514], [0.855, 8.487, 12.07], [6.595, 7.243, 11.339], [5.991, 7.64, 15.162], [0.671, 5.274, 20.167], [3.647, 2.572, 17.076], [4.328, 9.462, 18.475], [5.251, 1.043, 15.486], [8.284, 5.828, 15.756], [10.286, 6.129, 17.828], [2.456, 8.7, 14.696], [4.643, 5.676, 12.104], [10.036, 0.895, 15.689], [0.884, 6.496, 15.374], [3.59, 4.959, 15.393], [6.294, 3.997, 13.454], [4.268, 4.235, 17.028]]}, "structure_after_r2SCAN": {"cell_angstrom": [10.5, 10.5, 29.0], "elements": "Si Si Si Si O Si O O O O O O O O Si O Si O O O O Si Si O Si O Si Si O Si O Si O O Si O O Si Si O Si O O O Si O Si O O O O O O O O Si O O O Si O O O O O O Si O O O Si O O O O Hf Hf Hf O O Hf O Hf O Hf O O Hf O O Hf Hf O O Hf Hf O O Hf Hf O O O O Hf O O Hf O Hf O O Hf O O O O O O O Hf O O O O Hf Hf O O O O O Hf Hf O O O O O O O O Hf Hf O Rb Rb O O Ta Rb O O Rb O Rb O O Rb Ta", "tags": "1011010101001010100110011001000000101001000111001101111100101101010111101222222221111221111221211111112211122121212122121112112122111222121222221111111111111111", "positions_angstrom": [[5.049, 10.25, 11.782], [0.029, 0.477, 6.047], [3.652, 2.239, 11.392], [1.311, 1.189, 9.689], [0.359, 4.674, 5.408], [9.266, 2.576, 10.758], [9.82, 3.483, 7.43], [8.824, 1.22, 11.524], [0.684, 6.24, 7.618], [6.669, -0.123, 11.558], [0.181, 1.954, 5.396], [3.672, 9.9, 7.699], [9.546, 6.454, 12.087], [10.15, 7.222, 5.419], [4.516, 4.008, 9.282], [7.643, 7.976, 5.497], [10.37, 6.066, 9.015], [6.54, 6.491, 7.295], [8.519, 3.264, 5.127], [4.556, 10.18, 10.205], [0.247, 7.463, 9.763], [5.299, 6.483, 8.307], [2.772, 0.63, 7.098], [3.096, 3.584, 12.114], [8.179, 10.29, 11.088], [7.267, 3.893, 7.349], [9.726, 9.904, 8.568], [3.297, 5.152, 11.451], [4.418, 3.445, 7.798], [9.18, 8.419, 5.923], [9.658, 9.838, 5.248], [4.358, 3.107, 6.228], [4.987, 6.878, 5.216], [2.139, 1.494, 8.326], [10.293, 5.018, 11.808], [1.559, 10.446, 6.256], [4.686, 9.096, 12.764], [0.732, 6.16, 5.988], [6.57, 6.749, 5.706], [5.094, 7.941, 8.997], [3.713, 6.039, 5.879], [9.44, 8.628, 7.542], [3.912, 6.239, 7.483], [4.747, 2.737, 10.26], [3.966, 9.134, 9.148], [2.196, 6.393, 11.419], [8.556, 4.02, 8.304], [9.779, 0.637, 7.492], [4.532, 1.246, 12.332], [8.831, 8.988, 11.758], [2.232, 6.563, 5.486], [0.186, 2.274, 10.058], [5.617, 5.241, 9.306], [9.578, 8.236, 14.089], [8.271, 3.072, 9.576], [9.864, 8.013, 12.563], [7.074, 5.351, 5.056], [8.817, 5.601, 8.627], [9.215, 3.767, 11.862], [9.993, 3.36, 5.819], [0.228, 4.991, 10.201], [2.405, 1.31, 10.872], [3.708, 4.437, 5.531], [0.551, 10.226, 9.496], [3.584, 1.677, 6.139], [0.886, 4.644, 12.887], [7.146, 3.866, 5.725], [3.192, 4.734, 9.841], [2.644, 8.475, 9.819], [8.405, 10.067, 9.489], [1.56, 7.716, 10.745], [5.812, 2.971, 5.494], [4.148, 0.23, 19.915], [0.631, 6.685, 23.529], [7.634, 6.684, 23.522], [4.134, 0.066, 22.051], [5.883, 2.73, 23.152], [7.634, 0.067, 22.053], [5.883, 4.201, 21.759], [9.386, 6.729, 21.566], [9.383, 2.73, 23.158], [2.527, 4.934, 17.897], [9.428, 7.363, 15.97], [2.373, 10.443, 18.103], [0.407, 9.467, 18.465], [5.885, 6.728, 21.566], [9.384, 4.201, 21.768], [1.686, 4.892, 14.726], [3.45, 7.839, 18.536], [4.287, 9.336, 16.355], [9.132, 1.9, 19.34], [7.634, 5.315, 22.049], [7.63, 3.878, 23.579], [7.326, 2.88, 19.307], [0.634, 5.317, 22.054], [7.509, 4.743, 17.171], [5.571, 5.325, 17.844], [4.084, 2.674, 18.933], [9.401, 6.688, 19.378], [0.52, 4.26, 17.777], [0.767, 2.626, 18.972], [5.928, 8.505, 18.795], [2.38, 1.481, 21.569], [2.382, 9.454, 21.768], [2.394, 1.49, 19.441], [0.627, 0.343, 19.984], [0.793, 3.653, 15.895], [0.632, 0.068, 22.055], [5.885, 1.478, 21.569], [5.979, 6.544, 19.362], [2.38, 6.732, 21.571], [9.262, 0.505, 17.924], [4.134, 5.316, 22.05], [6.032, 3.561, 16.253], [4.135, 6.682, 23.524], [4.19, 5.686, 20.016], [9.382, 9.452, 21.763], [4.134, 3.875, 23.577], [0.88, 7.802, 19.383], [5.884, 9.45, 21.762], [5.82, 1.663, 19.475], [7.607, 0.402, 19.911], [5.874, 0.387, 17.881], [0.633, 1.435, 23.529], [9.105, 3.525, 17.784], [7.586, 9.598, 18.079], [2.383, 2.729, 23.155], [7.673, 5.603, 20.027], [7.632, 9.126, 23.579], [0.63, 9.127, 23.58], [9.049, 8.643, 19.095], [7.763, 6.675, 17.959], [2.39, 6.374, 19.402], [2.382, 7.98, 23.156], [4.134, 9.124, 23.578], [0.634, 3.878, 23.582], [7.945, 8.874, 16.297], [7.634, 1.435, 23.528], [0.222, 8.832, 16.621], [4.133, 1.433, 23.524], [2.384, 4.202, 21.766], [9.383, 1.481, 21.572], [5.884, 7.978, 23.152], [9.382, 7.979, 23.152], [0.869, 8.463, 12.03], [6.582, 7.215, 11.44], [5.63, 7.333, 15.146], [0.559, 5.317, 19.849], [3.484, 2.445, 16.292], [4.214, 9.5, 18.135], [5.436, 0.916, 15.136], [8.096, 5.672, 15.537], [10.167, 6.098, 17.544], [2.276, 8.751, 14.611], [4.628, 5.653, 12.094], [10.077, 0.926, 15.36], [0.74, 6.455, 15.14], [3.614, 5.06, 15.369], [6.376, 4.101, 13.525], [4.183, 3.975, 16.893]]}, "run_times": ["melt and quench of 2 cells with the learned potential PET-MAD, 64 runs (160 atoms): 2,483 to 6,581 s each on 4 vCPUs (AMD EPYC, Intel Xeon).", "r²SCAN relaxation, 122 runs (160 atoms): 119 to 1,539 s each on 16 vCPUs (AMD EPYC, Intel Xeon).", "HSE06 single point, 3 runs (160 atoms): 380 to 467 s each on 16 vCPUs (AMD EPYC)."]}